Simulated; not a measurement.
{"formula": "Pb2(HF2)(PF6)F2", "space_group": "P-1", "property": "effective masses", "method": {"name": "r²SCAN+rVV10 without spin–orbit coupling or phonons, as the bare bands' conductivity masses, averaged over each edge's carriers at 300 K", "program": "The DFT code and BoltzTraP2 26.3.1"}, "notes": ["A carrier's mass is the harmonic mean over directions.", "The distance to the next band is the least at one k-point, among the states within 0.1 eV of the edge.", "Spin–orbit coupling on its heavy atoms can change the masses markedly.", "Coordinates of k are in the reciprocal axes of the conventional cell.", "The remaining notes are on the crystal's structure and ground state.", "Without spin–orbit coupling, the gap in r²SCAN+rVV10 of a halide of Tl or Pb is typically about 10% too narrow.", "With spin–orbit coupling a gap in r²SCAN+rVV10 is usually too narrow, so it needn't be nearer the real one than the gap without."], "caution": "Some of these results are doubtful; see the notes after them.", "values": {"electron_mass_mₑ": 1.3, "electron_masses_by_direction_mₑ": {"at 15° from [1−10]": 0.91, "at 17° from [110]": 1.5, "at 3° from the normal to the ab plane": 1.7}, "electron_mass_within_layers_mₑ": 1.1, "electron_density_of_states_mass_mₑ": 1.9, "effective_density_of_conduction_states_at_300_K_per_cm3": 6.6e+19, "conduction_bottom_at": "zone-boundary point k = (0, 0.5, 0)", "distance_to_the_next_conduction_band_eV": 0.33, "hole_mass_mₑ": 3.7, "hole_masses_by_direction_mₑ": {"at 7° from [110]": 2.4, "at 15° from [1−10]": 3.4, "at 8° from c": 9.6}, "hole_mass_within_layers_mₑ": 2.9, "hole_density_of_states_mass_mₑ": 4.1, "effective_density_of_valence_states_at_300_K_per_cm3": 2.1e+20, "valence_top_at": "zone-boundary point k = (0, 0.5, 0)", "distance_to_the_next_valence_band_eV": 0.53}, "structure": {"cell": {"a": 4.527, "b": 4.704, "c": 8.717, "alpha": 86.41, "beta": 76.56, "gamma": 81.91}, "sites": [["Pb", "2i", 0.3289, 0.5304, 0.3093], ["P", "1a", 0, 0, 0], ["H", "1f", 0.5, 0, 0.5], ["F", "2i", 0.073, 0.1007, 0.1599], ["F", "2i", 0.1565, 0.2634, 0.9011], ["F", "2i", 0.2126, 0.5209, 0.5842], ["F", "2i", 0.3253, 0.797, 0.963], ["F", "2i", 0.392, 0.0253, 0.3936]], "relaxed_in": "r²SCAN+rVV10", "starting_structure": "a calculated one from the Materials Project"}, "ground_state": {"method": "r²SCAN+rVV10", "program": "dft", "energy_above_hull_meV_per_atom": 0, "magnetic_order": "none"}, "notes_on_the_results": {"on_the_method": {"known_error": "We have no test on bands as narrow as its holes', whose masses depend strongly on the functional, and whose real carriers often hop as small polarons."}}, "run_times": {"this_property": ["r²SCAN+rVV10 single point with band energies, 5 runs (14 atoms, 60 k-points): from 9 s (bands at 163 k-points) to 21 s (bands at 320 k-points) on 16 vCPUs (AMD EPYC), summing to 66 s.", "BoltzTraP2, band interpolation and Boltzmann transport (14 atoms, 4 bands, 677 irreducible k-points): 13 s on 4 vCPUs (AMD EPYC).", "Together these used 18 vCPU-minutes."]}}